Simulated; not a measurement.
{"formula": "Ca4Au3Ga", "space_group": "Pmm2", "property": "orbital make-up of the electronic states", "method": {"name": "r²SCAN, with Löwdin's projections of the states", "program": "our DFT code", "known_error": "In our tests on 61 crystals, our DFT code and VASP agreed within 0.05 eV on a centre and 1 point on a share nine times in ten, but another choice of orbitals often changes a share by 10 to 60% of itself, and typically moves a centre by 0.1 eV, or by 0.3 for an early metal's d and 0.7 for a metal's p."}, "notes": ["Our DFT code projects the states on free atoms' orbitals, made orthogonal by Löwdin's method, and our own script averages over energy, so counts and shares are approximate.", "A shell's centre is the mean energy of the middle 80% of its filled states, over all its element's atoms, and its marks are the means around their 10% and 90% points. Its count includes its share of the bonds, so a formally empty shell has one too.", "Energies are from the Fermi level, and states are counted down to −12 eV, or −17 for Ga 4s and Ga 4p. A shell may have gaps between its marks, so its centre is a mean and needn't be a level. Weight in a distant band can pull a mark far out, and the centre too.", "Densities of states are of both spins, and are converged to about 5%, except beside narrow peaks and in dips. Those at the Fermi level are averaged over about 0.1 eV, so beside a steep edge they take in its tail.", "The rest of the states lies in shells that aren't named, such as most elements' outer s, or in no orbital, as between the atoms. Most metals' empty p shells aren't projected on, so their neighbours' counts and shares take in part of that weight.", "The empty d shell of Ca is projected on for the shares, and not for the counts.", "The d shell of Ca is wide enough to take in part of the neighbours' states, so its weight at the Fermi level can be too high.", "These states are calculated without spin–orbit coupling, which would split Au 5d."], "values": {"filled_shells": {"Au 5d": {"electrons_per_atom": 9.8, "centre_eV": -4.83, "lower_mark_eV": -5.7, "upper_mark_eV": -4.0}, "Ga 4s": {"electrons_per_atom": 1.7, "centre_eV": -5.99, "lower_mark_eV": -7.6, "upper_mark_eV": -2.4}, "Ga 4p": {"electrons_per_atom": 3.0, "centre_eV": -1.7, "lower_mark_eV": -4.9, "upper_mark_eV": -0.2}}, "states_at_the_fermi_level_per_eV_per_atom": 0.64, "mean_states_per_eV_per_atom_in_ranges_from_the_fermi_level": {"−1.5 to 0 eV": 0.41, "−0.3 to 0 eV": 0.54, "0 to 0.3 eV": 0.67, "0 to 1.5 eV": 0.62}, "shares_at_the_fermi_level_percent": {"Ca 3d": 40, "Ga 4p": 24, "Au 5d": 3, "Ga 4s": 1, "the rest": 33}, "states_at_the_fermi_level_per_eV_per_atom_of_its_element": {"Ca 3d": 0.51, "Au 5d": 0.051, "Ga 4s": 0.028, "Ga 4p": 1.21}}, "structure": {"cell": {"a": 4.009, "b": 4.552, "c": 11.12}, "sites": [["Ca", "1a", 0, 0, 0], ["Ca", "1b", 0, 0.5, 0.2868], ["Ca", "1c", 0.5, 0, 0.4991], ["Ca", "1d", 0.5, 0.5, 0.7817], ["Au", "1a", 0, 0, 0.7217], ["Au", "1b", 0, 0.5, 0.5623], ["Au", "1c", 0.5, 0, 0.2098], ["Ga", "1d", 0.5, 0.5, 0.073]], "relaxed_in": "r²SCAN", "starting_structure": "a calculated one from the Alexandria database"}, "ground_state": {"method": "r²SCAN", "program": "our DFT code", "energy_above_hull_meV_per_atom": 25, "magnetic_order": "none"}, "notes_on_the_results": {"notes": ["Within 1.5 eV of the Fermi level the density of states, per eV and atom and averaged over about 0.1 eV, is highest (0.72) at +0.70 eV. Within 1.5 eV of the Fermi level it is lowest (0.28) at the lower end of that range."]}, "run_times": {"this_property": ["Our DFT code, r²SCAN single point with density of states, 2 runs (8 atoms, 288 k-points, 1,440-point k-mesh for the density of states): 42 to 43 s each on 16 vCPUs (AMD EPYC).", "Of these, the runs added for the analysis of the shells (methods run: r²SCAN) used 11 vCPU-minutes.", "Of these, the runs added for the analysis of the Fermi level (methods run: r²SCAN) used 11 vCPU-minutes.", "A calculation may also rest on runs that weren't added for it."]}}